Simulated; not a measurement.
{"formula": "Ca3Al11", "space_group": "Immm", "property": "plasma frequency and Fermi velocity", "method": {"name": "r²SCAN", "program": "The DFT code and BoltzTraP2 26.3.1", "known_error": "In our tests on 28 metals, its plasma frequencies missed the measured ones by 13% in the median and were mostly too high, most of all in the magnets Fe and FeSn, at 1.7 and 2.6 times the measured."}, "notes": ["BoltzTraP2 interpolated the bands from 818 irreducible k-points. The sums over the Fermi surface are at 300 K, without spin–orbit coupling. The plasma frequency is Drude's, unscreened. All electrons are taken to have one mean free path λ, which isn't calculated. Correlations that make electrons heavier are left out."], "structure": {"cell": {"a": 4.384, "b": 10.06, "c": 12.833}, "sites": [["Ca", "2a", 0, 0, 0], ["Ca", "4i", 0, 0, 0.308], ["Al", "2d", 0.5, 0, 0.5], ["Al", "4h", 0, 0.2002, 0.5], ["Al", "8l", 0, 0.2784, 0.1405], ["Al", "8l", 0, 0.3697, 0.341]], "relaxed_in": "r²SCAN", "starting_structure": "a calculated one from the Alexandria database"}, "values": {"plasma_frequency_eV": 4.41, "rms_fermi_velocity_1e5_m_per_s": 6.76, "resistivity_times_mean_free_path_1e-16_ohm_m2": 18.6, "lowest_plasma_frequency_eV": 3.87, "highest_plasma_frequency_eV": 5.0, "resistivity_times_mean_free_path_along_best_axis_1e-16_ohm_m2": 15.6, "resistivity_times_mean_free_path_along_worst_axis_1e-16_ohm_m2": 22.4}, "ground_state": {"method": "r²SCAN", "program": "dft", "energy_above_hull_meV_per_atom": 14, "magnetic_order": "none"}, "notes_on_the_results": {"notes": ["The plasma frequency is 5.00 eV along c, 4.28 along a and 3.87 along b, with a root mean square of 4.41. On their own k-mesh, these sums have 0.33 states per eV and atom at the Fermi level.", "The resistivity times λ is 15.6 × 10⁻¹⁶ Ω m² along c, 19.1 along a and 22.4 along b, with a harmonic mean of 18.6."]}, "run_times": {"this_property": ["r²SCAN single point with band energies, 7 runs (14 atoms, 160 k-points): from 8 s (bands at 54 k-points) to 22 s (bands at 818 k-points) on 16 vCPUs (AMD EPYC), summing to 96 s.", "BoltzTraP2, band interpolation and Boltzmann transport, 4 runs (14 atoms): from 5 s (6 bands, 54 irreducible k-points) to 10 s (7 bands, 818 irreducible k-points) on 4 vCPUs (AMD EPYC), summing to 29 s.", "Together these used 28 vCPU-minutes."]}}